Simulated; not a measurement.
{"formula": "TiP2S6", "space_group": "R3", "property": "electric field gradients and quadrupole couplings", "method": {"name": "r²SCAN+rVV10", "program": "dft", "known_error": "In our tests on 74 crystals, 83 quadrupole couplings of various elements lay typically 10% from the measured ones, and within 25% four times in five, though small ones can be far off."}, "notes": ["The gradients are for atoms at rest. Vzz is the tensor's principal value of largest size. A coupling is the size of eQVzz/h, for the isotope's tabulated quadrupole moment Q (Stone, IAEA, INDC(NDS)-0833, 2021). A site's number counts its element's sites in the structure's order.", "The remaining notes are on the crystal's structure and ground state.", "The gap in r²SCAN+rVV10 is typically 20 to 30% too narrow, by our tests."], "values": {"sites": {"Ti": {"Vzz_1e21_V_per_m2": -2.36, "asymmetry": 0.0, "Vzz_axis": "along c", "isotope": "49Ti", "quadrupole_coupling_size_MHz": 14.1, "highest_NQR_line_MHz": 3.02}, "P1": {"Vzz_1e21_V_per_m2": -0.44, "asymmetry": 0.0}, "P2": {"Vzz_1e21_V_per_m2": -0.38, "asymmetry": 0.0}, "S1": {"Vzz_1e21_V_per_m2": 16.9, "asymmetry": 0.28, "isotope": "33S", "quadrupole_coupling_size_MHz": 28.4, "highest_NQR_line_MHz": 14.4}, "S2": {"Vzz_1e21_V_per_m2": 17.0, "asymmetry": 0.28, "isotope": "33S", "quadrupole_coupling_size_MHz": 28.6, "highest_NQR_line_MHz": 14.5}}}, "structure": {"cell": {"a": 6.004, "c": 19.084}, "sites": [["Ti", "3a", 0, 0, 0], ["P", "3a", 0, 0, 0.2764], ["P", "3a", 0, 0, 0.3897], ["S", "9b", 0.0105, 0.3701, 0.7501], ["S", "9b", 0.0117, 0.6396, 0.5829]], "relaxed_in": "r²SCAN+rVV10", "starting_structure": "a calculated one from the Alexandria database"}, "ground_state": {"method": "r²SCAN+rVV10", "program": "dft", "energy_above_hull_meV_per_atom": 0, "magnetic_order": "none"}, "run_times": {"this_property": ["r²SCAN+rVV10 single point with electric field gradients (9 atoms, 200 k-points): 22 s on 4 vCPUs (Intel Xeon)."]}}